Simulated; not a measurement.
{"material": "Rh on In₂AsP(001)", "family": "semiconductors under one contact", "design": {"semiconductor": "In2AsP", "face": "(001)", "contact": "Rh"}, "name": "Rh on In₂AsP(001)", "semiconductor": "In2AsP", "semiconductor_face": "(001)", "contact": "Rh", "contact_structure": "fcc", "contact_space_group": "Fm-3m", "spin": "none, so any magnetic order is left out", "terminating_element": null, "segregated_element": null, "method": "Periodic cells of alternating semiconductor and contact, each with two interfaces and its own orientation of the contact, which takes the strain. The learned potential PET-MAD chose each cell's endings and arrangement. Our DFT code then relaxed all but the semiconductor's middle in r²SCAN (PAW, 480 eV). A barrier joins r²SCAN's Fermi level to the bulk's HSE06 band edges through the electrostatic potential in that middle, with spin–orbit coupling in the valence edge. It and the interface energy are means of the cell's two interfaces. The interface energy is against the bulk semiconductor and the strained contact, whose strain energy is the learned potential's, at the chemical potentials given, which are in the middle of any range that is left free, and against the pure element for any added atoms. That with no reservoir has each cell at the potentials that favour it least, of those that the two crystals allow with the difference between the two mixed elements held as given. A relaxation has settled once its forces are under 0.12 eV/Å and the next step promises under 0.03 eV, or once they are under 0.35 eV/Å and two steps have gained under 0.03 eV.", "check_against_measurements": {"summary": "The calculated electron barriers were compared with 84 published values, for cleanly laid metals and a few silicides on 16 semiconductors, and their difference between two semiconductors under one contact was 0.42 eV off (root mean square), or 0.38 eV without two partly finished cases. Diamond, SiC, GaN and ZnO were then set aside, as their barriers had been 0.6 to 1.2 eV off in separate checks of changing the contact, and on the other eleven it was 0.30 eV off, against 0.58 eV for predicting none, with barriers that were 0.16 eV too low on average, and nearly 0.4 eV on ZnS, ZnTe and CdTe. The difference between two contacts on one III–V crystal was worse than predicting none, and so was that between two nitrides or other such compounds on Si or Ge. On Ge, counting a later comparison, six of the seven contacts that were calculated under 0.35 eV measure 0.49 to 0.60. The ordered alloys, InAs, GaSb, AlSb, AlP, BP, BAs, BeTe, CdSe, the polar faces of CdS, compound contacts on any of these but Si and Ge, hole barriers, interface energies and the effect of changing the face are unchecked.", "properties": {"electron barrier": {"bar": "missed, with an error in a change of 0.42 eV, against a bar of 0.40 and 1.50 for predicting no change, once two partly finished cases are counted", "least_change_taken_as_resolved": "0.45 eV"}}, "failed": {"a barrier's change between two contacts on one III–V crystal": "an error in a change of 0.22 eV, against a bar of 0.40 and 0.17 for predicting no change", "a barrier's change between two nitrides or other such compounds on Si or Ge": "an error in a change of 0.36 eV, against a bar of 0.40 and 0.26 for predicting no change"}}, "notes": ["arsenic's chemical potential is against its layers as r²SCAN relaxed them, which lie much further apart than in grey arsenic", "every interface is clean and at 0 K; the search lets the outer 3 to 4 Å of each crystal mix, which for a reactive metal can take up most or all of the contact, as that may be only 11 Å thick", "the search is short and can miss the lowest arrangement, and the barriers have no image lowering or band bending", "the k-mesh is shifted to leave out the zone's centre, so states at a band's very edge aren't sampled; a negative barrier means that the Fermi level lies in the band, and its size is rough", "VASP supplied the band edges' small steps from the k-mesh to the true extrema, and the spin–orbit shift", "the two mixed elements' chemical potentials differ as the energies of formation of InAs and InP do, or as nearly as the contact allows", "In₂AsP is an ordered crystal, which stands for the alloy with equal parts"], "caution": "Some of these results are doubtful; see the notes after them.", "electron_barrier_eV": -0.12, "hole_barrier_eV": 0.87, "hse06_band_gap_eV": 0.75, "interface_energy_J_per_m2": -0.42, "interface_energy_with_no_reservoir_J_per_m2": -0.17, "values_are": "means over the cells", "cells_without_a_result": 0, "barrier_standard_error_eV": 0.27, "barrier_standard_error_is": "from the difference between a cell's two interfaces", "chemical_potentials_against_the_elements_eV": {"In": -0.37, "As": -0.39, "P": -0.37, "Rh": 0.0}, "cells": [{"contact_face": "(100)", "contact_strains_percent": [-0.0, -0.0], "area_angstrom2": 36.1, "formula": "As10In19P12Rh33", "electron_barrier_eV": -0.12, "hole_barrier_eV": 0.87, "interface_energy_J_per_m2": -0.42, "rough_electron_barriers_at_the_semiconductors_upper_and_lower_faces_from_the_field_in_its_middle_eV": [-0.39, 0.15], "k_mesh": [4, 4, 1], "largest_force_eV_per_angstrom": 0.104, "relaxation_settled": true, "thickest_mixed_layer_angstrom": 2.6, "contact_atoms": 33, "contact_atoms_over_3.6_angstrom_from_the_semiconductors": 13, "structure_from_the_learned_potential": {"lattice_angstrom": [[4.247, 4.248, 0.0], [-4.247, 4.248, 0.0], [-3.678, 0.063, 40.728]], "species": ["Rh", "Rh", "Rh", "Rh", "Rh", "P", "P", "Rh", "Rh", "Rh", "Rh", "P", "Rh", "In", "In", "As", "As", "In", "In", "P", "P", "In", "In", "As", "As", "In", "In", "P", "P", "In", "In", "As", "As", "In", "In", "P", "P", "In", "In", "As", "As", "In", "In", "P", "P", "In", "In", "Rh", "Rh", "Rh", "In", "P", "As", "As", "Rh", "Rh", "Rh", "Rh", "Rh", "Rh", "Rh", "Rh", "Rh", "Rh", "Rh", "Rh", "Rh", "Rh", "Rh", "Rh", "Rh", "Rh", "Rh", "Rh"], "cartesian_positions_angstrom": [[-2.322, 5.357, -16.984], [-0.592, 1.922, -16.886], [2.835, 3.633, -16.792], [1.111, 7.027, -16.754], [0.181, 4.461, -16.545], [2.012, 5.258, -15.342], [-1.689, 5.222, -14.89], [0.356, 0.397, -14.703], [-1.233, 3.068, -14.524], [1.588, 2.953, -14.416], [0.142, 6.191, -14.201], [0.128, 1.989, -12.999], [2.399, 5.152, -12.988], [0.141, 7.748, -12.088], [-0.201, 4.541, -12.079], [2.098, 4.235, -10.585], [-2.202, 4.219, -10.443], [2.1, 2.132, -8.953], [2.152, 6.305, -8.945], [0.0, 6.372, -7.501], [0.0, 2.124, -7.501], [0.0, 0.0, -6.048], [0.0, 4.248, -6.048], [2.124, 4.248, -4.501], [-2.124, 4.248, -4.501], [2.124, 2.124, -2.952], [2.124, 6.372, -2.952], [0.0, 6.372, -1.5], [0.0, 2.124, -1.5], [0.0, 0.0, -0.047], [0.0, 4.248, -0.047], [2.124, 4.248, 1.5], [-2.124, 4.248, 1.5], [2.124, 2.124, 3.048], [2.124, 6.372, 3.048], [0.0, 6.372, 4.501], [0.0, 2.124, 4.501], [0.0, 0.0, 5.954], [0.0, 4.248, 5.954], [2.124, 4.248, 7.501], [-2.124, 4.248, 7.501], [2.16, 2.137, 9.066], [2.141, 6.356, 9.061], [0.026, 6.607, 10.673], [0.046, 1.9, 10.694], [-1.678, 4.152, 11.408], [1.746, 4.249, 11.728], [0.02, 8.494, 12.094], [-0.137, 5.734, 12.837], [-0.004, 2.64, 12.962], [-2.514, 2.929, 14.118], [-0.357, 0.807, 14.26], [-1.829, 5.882, 14.623], [0.712, 4.287, 14.728], [2.541, 5.338, 16.025], [-3.393, 4.572, 16.089], [-0.007, 6.23, 16.193], [-0.907, 3.67, 16.37], [1.677, 2.864, 16.473], [0.816, 4.593, 18.24], [-0.064, 1.971, 18.208], [3.401, 3.716, 18.197], [-1.723, 5.35, 18.232], [-2.61, 2.822, 18.21], [-0.885, 3.674, 20.112], [2.511, 5.394, 20.112], [1.662, 2.837, 20.087], [-3.432, 4.545, 20.092], [-0.054, 6.261, 20.131], [-2.589, 2.896, 21.994], [0.77, 4.53, 21.981], [0.004, 1.973, 22.021], [3.346, 3.687, 22.007], [-1.754, 5.385, 22.033]]}, "structure_relaxed_in_r2scan": {"lattice_angstrom": [[4.247, 4.248, 0.0], [-4.247, 4.248, 0.0], [-3.687, 0.071, 40.654]], "species": ["Rh", "Rh", "Rh", "Rh", "Rh", "P", "P", "Rh", "Rh", "Rh", "Rh", "P", "Rh", "In", "In", "As", "As", "In", "In", "P", "P", "In", "In", "As", "As", "In", "In", "P", "P", "In", "In", "As", "As", "In", "In", "P", "P", "In", "In", "As", "As", "In", "In", "P", "P", "In", "In", "Rh", "Rh", "Rh", "In", "P", "As", "As", "Rh", "Rh", "Rh", "Rh", "Rh", "Rh", "Rh", "Rh", "Rh", "Rh", "Rh", "Rh", "Rh", "Rh", "Rh", "Rh", "Rh", "Rh", "Rh", "Rh"], "cartesian_positions_angstrom": [[-2.302, 5.36, -16.969], [-0.589, 1.915, -16.814], [2.859, 3.62, -16.754], [1.117, 7.039, -16.732], [0.189, 4.458, -16.566], [1.999, 5.264, -15.373], [-1.664, 5.272, -14.892], [0.419, 0.384, -14.717], [-1.294, 3.128, -14.487], [1.473, 2.934, -14.494], [0.152, 6.218, -14.208], [0.063, 1.973, -13.035], [2.405, 5.03, -13.086], [0.148, 7.761, -12.078], [-0.148, 4.52, -12.077], [2.109, 4.24, -10.567], [-2.175, 4.216, -10.453], [2.095, 2.134, -8.969], [2.155, 6.312, -8.951], [0.0, 6.372, -7.501], [0.0, 2.124, -7.501], [0.0, 0.0, -6.048], [0.0, 4.248, -6.048], [2.124, 4.248, -4.501], [-2.124, 4.248, -4.501], [2.124, 2.124, -2.952], [2.124, 6.372, -2.952], [0.0, 6.372, -1.5], [0.0, 2.124, -1.5], [0.0, 0.0, -0.047], [0.0, 4.248, -0.047], [2.124, 4.248, 1.5], [-2.124, 4.248, 1.5], [2.124, 2.124, 3.048], [2.124, 6.372, 3.048], [0.0, 6.372, 4.501], [0.0, 2.124, 4.501], [0.0, 0.0, 5.954], [0.0, 4.248, 5.954], [2.124, 4.248, 7.501], [-2.124, 4.248, 7.501], [2.178, 2.116, 9.087], [2.162, 6.376, 9.101], [0.005, 6.657, 10.748], [0.072, 1.894, 10.706], [-1.697, 4.215, 11.397], [1.699, 4.317, 11.576], [-0.031, 8.528, 12.116], [-0.103, 5.789, 12.914], [0.05, 2.663, 12.934], [-2.434, 2.972, 14.118], [-0.37, 0.825, 14.279], [-1.982, 6.014, 14.477], [0.681, 4.296, 14.743], [2.524, 5.36, 16.034], [-3.331, 4.589, 16.052], [-0.055, 6.253, 16.072], [-0.885, 3.658, 16.422], [1.67, 2.879, 16.459], [0.812, 4.586, 18.219], [-0.038, 1.969, 18.194], [3.411, 3.71, 18.172], [-1.729, 5.38, 18.204], [-2.614, 2.814, 18.164], [-0.896, 3.677, 20.072], [2.531, 5.395, 20.086], [1.683, 2.84, 20.051], [-3.425, 4.549, 20.068], [-0.029, 6.266, 20.097], [-2.599, 2.88, 21.948], [0.797, 4.52, 21.938], [0.019, 1.997, 21.959], [3.358, 3.692, 21.962], [-1.718, 5.383, 21.972]]}}], "notes_on_the_results": {"notes": ["in cell 1 the two interfaces together are rich in the semiconductor's anions, as the search could choose among a face's endings and add atoms; a real contact with fewer to draw on could have another barrier", "at electron barriers under 0.10 eV the Fermi level is inside r²SCAN's own conduction band, whose electrons may hold the barrier up", "in its cell the two crystals have mixed, so the interface isn't abrupt: the barrier there is that of the mixed layer found, and not of the contact's own crystal and face, and the interface energy includes the heat of that reaction, as far as this thin cell and short search let it go", "the search could add or remove atoms at the chemical potentials given, as if from a reservoir, and the interface energy includes what that gained; had the two crystals been their only source, with pure elements left over or the alloy's proportions shifted, the same cells would give −0.17 J/m², or less if those elements reacted in turn", "along (001) this ordered alloy is a stack of pure planes, and the search tried only three of each face's four endings, so which parent compound's layer meets the contact, and a surplus of up to a plane, may come from that limit or from only a slight preference"]}, "run_times": ["structure search with the learned potential PET-MAD (74 atoms): 497 s on 16 vCPUs (AMD EPYC).", "r²SCAN relaxation in our DFT code (74 atoms): 76 s on 16 vCPUs (AMD EPYC).", "r²SCAN single point in our DFT code (74 atoms): 353 s on 16 vCPUs (Intel Xeon)."]}